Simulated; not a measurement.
{"formula": "Rb2CdBr4", "space_group": "P2_1/m", "property": "orbital make-up of the electronic states", "method": {"name": "r²SCAN+rVV10, with Löwdin's projections of the states", "program": "our DFT code", "known_error": "In our tests on 61 crystals, our DFT code and VASP agreed within 0.05 eV on a centre and 1 point on a share nine times in ten, but another choice of orbitals often changes a share by 10 to 60% of itself, and typically moves a centre by 0.1 eV, or by 0.3 for an early metal's d and 0.7 for a metal's p."}, "notes": ["Our DFT code projects the states on free atoms' orbitals, made orthogonal by Löwdin's method, and our own script averages over energy, so counts and shares are approximate.", "A shell's centre is the mean energy of the middle 80% of its filled states, over all its element's atoms, and its marks are the means around their 10% and 90% points. Its count includes its share of the bonds, so a formally empty shell has one too.", "In our tests against measurement (in arXiv:1505.05245 and arXiv:2007.11150), r²SCAN put the d states of Zn and Cd 1.6 to 3.2 eV too high.", "Energies are from the valence-band top, and states are counted down to −17 eV. A shell may have gaps between its marks, so its centre is a mean and needn't be a level. Weight in a distant band can pull a mark far out, and the centre too.", "The shares of the highest filled and the lowest empty state are means over any states that are degenerate with them. Those within 0.3 eV can differ, since a flatter band nearby can outweigh that state.", "These states are calculated without spin–orbit coupling, which would split Br 4p and Rb 4p.", "The remaining notes are on the crystal's structure and ground state.", "The gap of a halide in r²SCAN+rVV10 is typically 25 to 35% too narrow, by our tests."], "caution": "Some of these results are doubtful; see the notes after them.", "structure": {"cell": {"a": 7.568, "b": 7.536, "c": 9.487, "beta": 109.01}, "sites": [["Rb", "2e", 0.2139, 0.25, 0.052], ["Rb", "2e", 0.2678, 0.25, 0.5697], ["Cd", "2e", 0.7766, 0.25, 0.2036], ["Br", "2e", 0.5781, 0.25, 0.3791], ["Br", "2e", 0.5926, 0.25, 0.9197], ["Br", "4f", -0.0144, 0.0115, 0.7341]], "relaxed_in": "r²SCAN+rVV10", "starting_structure": "a calculated one from the Open Quantum Materials Database"}, "values": {"filled_shells": {"Rb 4p": {"electrons_per_atom": 6.0, "centre_eV": -9.26, "lower_mark_eV": -9.3, "upper_mark_eV": -9.2}, "Cd 4d": {"electrons_per_atom": 10.0, "centre_eV": -7.08, "lower_mark_eV": -7.1, "upper_mark_eV": -6.9}, "Br 4p": {"electrons_per_atom": 5.7, "centre_eV": -1.11, "lower_mark_eV": -2.4, "upper_mark_eV": -0.5}}, "shares_within_0.3_eV_of_the_valence_band_top_percent": {"Br 4p": 96, "Cd 4d": 2, "the rest": 1}, "shares_within_0.3_eV_of_the_conduction_band_bottom_percent": {"Br 4p": 17, "the rest": 83}, "shares_of_the_highest_filled_state_percent": {"Br 4p": 97, "Cd 4d": 2, "the rest": 1}, "shares_of_the_lowest_empty_state_percent": {"Br 4p": 14, "the rest": 86}}, "ground_state": {"method": "r²SCAN+rVV10", "program": "our DFT code", "energy_above_hull_meV_per_atom": 37, "magnetic_order": "none"}, "notes_on_the_results": {"notes": ["The highest energy at which Rb 4p holds most of the states is −9.13 eV, and the next band begins 1.95 eV above that.", "The rest of the states lies in shells that aren't named, such as most elements' outer s, or in no orbital, as between the atoms. At the conduction-band bottom it is so large that the named shells are a poor description. Most metals' empty p shells aren't projected on, so their neighbours' counts and shares take in part of that weight.", "The remaining notes are on the crystal's structure and ground state.", "Another structure of this formula, one built by analogy with a form of Rb₂CdCl₄, in space group I4/mmm, lies 6 meV per atom below the crystal."]}, "run_times": {"this_property": ["Our DFT code, r²SCAN+rVV10 single point with density of states (14 atoms, 48 k-points, 448-point k-mesh for the density of states): 42 s on 16 vCPUs (Intel Xeon)."]}}